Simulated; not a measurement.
{"formula": "Pb(PF6)F", "space_group": "P-1", "property": "spin–orbit splittings at the band edges", "method": {"name": "r²SCAN with spin–orbit coupling", "program": "dft", "known_error": "In our tests on 11 semiconductors with no atom heavier than tellurium, r²SCAN's split-off energies were typically 5% under the measured ones (in Carrier and Wei, arXiv:cond-mat/0403409), while its gaps are usually too narrow, and its spin splittings have had only one test against measurement (Sakano et al., arXiv:1205.3005)."}, "notes": ["The bands, and so the gap, were made self-consistent with spin–orbit coupling, with no atom moved.", "The crystal has an inversion, which with time reversal keeps every level twofold, so no band's spins are split.", "Coordinates of k are in the reciprocal axes of the conventional cell.", "The remaining notes are on the crystal's structure and ground state.", "Without spin–orbit coupling, the gap in r²SCAN+rVV10 of a halide of Tl or Pb is typically about 10% too narrow.", "With spin–orbit coupling a gap in r²SCAN+rVV10 is usually too narrow, so it needn't be nearer the real one than the gap without."], "values": {"r²SCAN_gap_without_the_coupling_eV": 6.27, "r²SCAN_gap_with_the_coupling_eV": 5.68, "valence_top_at": "Γ", "conduction_bottom_at": "near k = (0.31, 0.49, −0.6)", "valence_spin_splitting_meV": 0, "valence_spin_splitting_coefficient_α_eV_Å": 0, "conduction_spin_splitting_meV": 0, "conduction_spin_splitting_coefficient_α_eV_Å": 0}, "structure": {"cell": {"a": 4.55, "b": 7.054, "c": 7.226, "alpha": 106.16, "beta": 101.89, "gamma": 90.42}, "sites": [["Pb", "2i", 0.1759, 0.3414, 0.2883], ["P", "2i", 0.3528, 0.1889, 0.7877], ["F", "2i", 0.0894, 0.0689, 0.8365], ["F", "2i", 0.1409, 0.1843, 0.5762], ["F", "2i", 0.2151, 0.3955, 0.8883], ["F", "2i", 0.2806, 0.5828, 0.5868], ["F", "2i", 0.3844, 0.6891, 0.2596], ["F", "2i", 0.4375, 0.7994, 0.9989], ["F", "2i", 0.4844, 0.9843, 0.689]], "relaxed_in": "r²SCAN+rVV10", "starting_structure": "a guess, made by putting other elements into another crystal's structure, and relaxing or resizing it with learned potentials"}, "ground_state": {"method": "r²SCAN+rVV10", "program": "dft", "energy_above_hull_meV_per_atom": 0, "magnetic_order": "none"}, "notes_on_the_results": {"notes": ["Without the coupling, neither edge is a threefold level that lies clear of the other bands, so no split-off energy is given."]}, "run_times": {"this_property": ["r²SCAN single point (18 atoms, 45 k-points): 11 s on 4 vCPUs (Intel Xeon).", "r²SCAN single point (18 atoms, 200 k-points): 13 s on 16 vCPUs (Intel Xeon).", "r²SCAN single point with band energies, 3 runs (18 atoms, 45 k-points): from 4 s (bands at 30 k-points) to 7 s (bands at 170 k-points) on 16 vCPUs, summing to 17 s.", "r²SCAN+SOC single point with band energies (18 atoms, 45 k-points, with a search for the band edges over many further k-points): 20 s on 16 vCPUs (Intel Xeon).", "Together these used 14 vCPU-minutes."]}}